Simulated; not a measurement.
{"material": "amorphous Hf₇₈Al₂₂ oxide", "nominal_atomic_percent": {"Al": 7.61, "Hf": 26.99, "O": 65.4}, "how_its_cells_were_made": "The learned potential PET-MAD-S 1.6 cooled 6 melts of about 103 atoms (starting temperature 4100 to 4500 K) at 90 to 99 K/ps, with its pressure corrected to DFT's, to 45% of their starting temperature, and then to 300 K in a few ps. VASP, in r²SCAN+rVV10 without spin, then relaxed each glass's atoms and volume at 0 K. Springs kept the hot anions from pairing. So fast a quench leaves more disorder than a real glass has, and the composition may really crystallise or unmix.", "cells": 6, "density": {"method": "The volume that VASP's r²SCAN+rVV10 gave after the learned potential's quench.", "known_error": "It was 4% from the measured density (root mean square) in 45 oxide glasses and dense films.", "g_per_cm3": 8.48}, "thermal_conductivity": {"method": "Calculated by the harmonic theory of Allen and Feldman, in r²SCAN+rVV10 without spin, by our plane-wave PAW DFT code. That relaxed each cell's atoms again at its volume, to 0.003 eV/Å, and found its force constants by perturbation theory, at 500 eV and Γ. They were interpolated to 4×4×4 wavevectors, with the long-ranged forces of the Born charges. A mode's diffusivity sums its couplings to the others by the heat flux, and we gave that sum's delta function a Gaussian's standard deviation of 1.2 meV, which is four spacings of the lower half of the modes. The modes have Bose–Einstein statistics, and the structure is frozen at every temperature. Anharmonicity, the long free paths of sound waves, any electrons' heat and a film's interfaces are left out.", "known_error": "It usually reads low, and it failed its check on films. For about 55 bulk oxide glasses at room temperature, it gave a median 0.8 of the measured value, and 0.65 to 1.1 for eight in ten. About a quarter of those were measured as diffusivities, which we multiplied by our own heat capacities. For 19 oxide and nitride films the median was 0.8 too, but that range was 0.5 to 1.6, and it predicted the changes between one laboratory's films no better than assuming none. In–Zn and In–Ga–Zn oxides read 0.45 to 0.75, and no oxide of Hf or Zr could be checked. Other temperatures are nearly unchecked, and the cold values can be much lower still, as Si₃N₄'s was at 100 K.", "numerical_tests": "In tests on three to fourteen oxide cells each, other k-points, a higher cutoff or HSE06 moved the value at 300 K by under 2%. Twice the atoms moved Al₂O₃'s by 2%, and SiO₂'s by −1 ± 8%. VASP's force constants, with our own sum, agreed within 3% in two cells.", "cautions": ["Some of these results are doubtful; see the notes after them."], "at_300_k_w_per_m_k": 0.871, "its_standard_error_over_the_cells": 0.02, "by_cell_at_300_k_w_per_m_k": {"1": 0.791, "2": 0.905, "3": 0.933, "4": 0.89, "5": 0.884, "6": 0.825}, "thermal_diffusivity_at_300_k_mm2_per_s": 0.339, "by_temperature_w_per_m_k": {"100 K": 0.4, "150 K": 0.567, "200 K": 0.7, "250 K": 0.799, "300 K": 0.871, "400 K": 0.963, "500 K": 1.02, "600 K": 1.05}, "notes_on_the_results": {"cautions": ["In cell 2, the Bragg reflections are near or over our limit for a glass, so there may be some crystalline order."]}}, "minimum_thermal_conductivity": {"method": "Cahill and Pohl's formula, for comparison, with the speeds of sound from Voigt's averages of VASP's r²SCAN+rVV10 elastic constants. For those a learned potential proposed how the ions follow a strain.", "known_error": "For about 75 oxides and nitrides, the value at 300 K was a median 1.0 times the measured one, and 0.7 to 1.6 for eight in ten. Such cells' Young's moduli average about a fifth under the measured ones, so the speeds are probably a tenth low.", "longitudinal_and_transverse_speeds_km_per_s": [5.12, 2.7], "at_300_k_w_per_m_k": 1.0, "at_high_temperature_w_per_m_k": 1.1}, "thermodynamics": {"method": "Our harmonic sums over the same r²SCAN+rVV10 modes of our DFT code, at constant volume.", "known_error": "They weren't checked against measurements. They leave out anharmonicity, expansion, the glass transition and the configurational entropy.", "heat_capacity_j_per_g_k": {"100 K": 0.12, "150 K": 0.183, "200 K": 0.234, "250 K": 0.274, "300 K": 0.303, "400 K": 0.341, "500 K": 0.363, "600 K": 0.377}, "vibrational_entropy_at_300_k_j_per_k_and_mole_of_atoms": 18.8, "zero_point_energy_mev_per_atom": 72.2}, "vibrations": {"method": "Our sums over the same harmonic r²SCAN+rVV10 modes and Allen–Feldman diffusivities of our DFT code, with the cells pooled. A participation ratio is 1 where all atoms share a mode's energy equally.", "known_error": "They weren't checked against measurements. In four cells of various glasses, VASP's wavenumbers agreed within about 5 cm⁻¹ (root mean square). So small a cell describes the lowest band poorly, and overstates a localised mode's participation ratio.", "columns": ["per cent of the modes", "their mean diffusivity in mm²/s", "per cent of the conductivity at 300 K", "their mean participation ratio at Γ", "per cent of the infrared intensity at Γ, by the Born charges of every cell"], "by_wavenumber_per_cm": {"0 to 50": [1.4, 0.89, 5.0, 0.15, 0.1], "50 to 100": [7.2, 0.483, 13.8, 0.21, 0.8], "100 to 150": [9.5, 0.378, 13.9, 0.23, 1.2], "150 to 200": [8.3, 0.337, 10.6, 0.29, 2.8], "200 to 250": [7.2, 0.266, 7.0, 0.36, 5.6], "250 to 300": [6.5, 0.285, 6.4, 0.37, 10.1], "300 to 350": [6.9, 0.316, 7.2, 0.37, 12.4], "350 to 400": [6.9, 0.328, 7.0, 0.37, 10.8], "400 to 450": [7.0, 0.319, 6.4, 0.35, 11.2], "450 to 500": [7.1, 0.322, 6.1, 0.35, 11.5], "500 to 550": [6.6, 0.302, 4.9, 0.33, 9.1], "550 to 600": [6.0, 0.275, 3.6, 0.31, 7.2], "600 to 650": [4.7, 0.299, 2.8, 0.3, 5.3], "650 to 700": [3.7, 0.305, 2.0, 0.29, 2.6], "700 to 750": [4.1, 0.264, 1.7, 0.24, 3.0], "750 to 800": [3.1, 0.214, 1.0, 0.2, 2.1], "800 to 850": [2.4, 0.147, 0.4, 0.12, 2.0], "850 to 900": [0.9, 0.132, 0.1, 0.06, 1.2], "900 to 950": [0.5, 0.056, 0.0, 0.03, 0.5], "1000 to 1050": [0.1, 0.029, 0.0, 0.02, 0.2]}}, "dielectric_response": {"method": "Perturbation theory in r²SCAN+rVV10 by our DFT code, on a shifted 2×2×2 mesh, with the ions' part from the harmonic modes at Γ. One soft mode can dominate that part in a cell, so these are medians over every cell.", "known_error": "These weren't themselves checked against measurements. In 356 oxide cells both constants were a median 2% above those of a method in VASP, whose static constant erred by about 25% against measured oxides. That one was 1.6 to 1.8 times too high for five of nine films with much La or Zr, and only 0.4 to 0.6 of the four highest measured constants, those of Nb₂O₅, SrTa₂O₆, LaLuO₃ and a bismuth borate.", "electronic_dielectric_constant": 4.14, "static_dielectric_constant": 18.2, "mean_born_charges_e": {"Al": 3.05, "Hf": 4.9, "O": -2.38}}, "run_times": ["r²SCAN+rVV10 relaxation, perturbation theory with a field and Allen–Feldman sums in our DFT code, 6 runs (101 to 104 atoms): 543 to 937 s each on 16 vCPUs (AMD EPYC, Intel Xeon)."]}